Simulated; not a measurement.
{"formula": "La4InN", "space_group": "Cmcm", "property": "orbital make-up of the electronic states", "method": {"name": "r²SCAN, with Löwdin's projections of the states", "program": "our DFT code", "known_error": "In our tests on 61 crystals, our DFT code and VASP agreed within 0.05 eV on a centre and 1 point on a share nine times in ten, but another choice of orbitals often changes a share by 10 to 60% of itself, and typically moves a centre by 0.1 eV, or by 0.3 for an early metal's d and 0.7 for a metal's p."}, "notes": ["Our DFT code projects the states on free atoms' orbitals, made orthogonal by Löwdin's method, and our own script averages over energy, so counts and shares are approximate.", "A shell's centre is the mean energy of the middle 80% of its filled states, over all its element's atoms, and its marks are the means around their 10% and 90% points. Its count includes its share of the bonds, so a formally empty shell has one too.", "What a shell has below the lowest energy that is counted, as in the 2s bands of N, O and F, is left out, so its count can be short.", "Energies are from the Fermi level, and states are counted down to −12 eV, or −17 for In 5s. A shell may have gaps between its marks, so its centre is a mean and needn't be a level. Weight in a distant band can pull a mark far out, and the centre too.", "Densities of states are of both spins, and are converged to about 5%, except beside narrow peaks and in dips. Those at the Fermi level are averaged over about 0.1 eV, so beside a steep edge they take in its tail.", "The rest of the states lies in shells that aren't named, such as most elements' outer s, or in no orbital, as between the atoms. Most metals' empty p shells aren't projected on, so their neighbours' counts and shares take in part of that weight.", "The d shell of La is wide enough to take in part of the neighbours' states, so its weight in the filled states and at the Fermi level can be too high.", "The f shell of La is empty in the free atom, so its count is mixed in from other states, and its weight in the filled states and at the Fermi level depends much on the projection.", "These states are calculated without spin–orbit coupling, which would split In 5p."], "values": {"filled_shells": {"La 5d": {"electrons_per_atom": 2.0, "centre_eV": -1.41, "lower_mark_eV": -4.1, "upper_mark_eV": -0.2}, "La 4f": {"electrons_per_atom": 0.1, "centre_eV": -1.61, "lower_mark_eV": -3.7, "upper_mark_eV": -0.2}, "In 5s": {"electrons_per_atom": 1.2, "centre_eV": -5.23, "lower_mark_eV": -5.5, "upper_mark_eV": -4.5}, "In 5p": {"electrons_per_atom": 2.2, "centre_eV": -1.29, "lower_mark_eV": -2.0, "upper_mark_eV": -0.5}, "N 2p": {"electrons_per_atom": 3.8, "centre_eV": -3.26, "lower_mark_eV": -4.0, "upper_mark_eV": -2.3}}, "states_at_the_fermi_level_per_eV_per_atom": 0.75, "mean_states_per_eV_per_atom_in_ranges_from_the_fermi_level": {"−1.5 to 0 eV": 0.87, "−0.3 to 0 eV": 0.77, "0 to 0.3 eV": 0.81, "0 to 1.5 eV": 1.14}, "shares_at_the_fermi_level_percent": {"La 5d": 79, "La 4f": 8, "In 5p": 4, "N 2p": 1, "the rest": 8}, "states_at_the_fermi_level_per_eV_per_atom_of_its_element": {"La 5d": 0.88, "La 4f": 0.085, "In 5s": 0.007, "In 5p": 0.19, "N 2p": 0.055}}, "structure": {"cell": {"a": 5.153, "b": 18.955, "c": 7.142}, "sites": [["La", "4a", 0, 0, 0], ["La", "4c", 0, 0.4068, 0.25], ["La", "8f", 0, 0.1861, 0.0074], ["In", "4c", 0, 0.6006, 0.25], ["N", "4c", 0, 0.9003, 0.25]], "relaxed_in": "r²SCAN", "starting_structure": "a calculated one from the Alexandria database"}, "ground_state": {"method": "r²SCAN", "program": "our DFT code", "energy_above_hull_meV_per_atom": 93, "magnetic_order": "none"}, "notes_on_the_results": {"notes": ["Within 1.5 eV of the Fermi level the density of states, per eV and atom and averaged over about 0.1 eV, is highest (1.68) at +1.30 eV. Within 1.5 eV of the Fermi level it is lowest (0.57) at −0.80 eV."]}, "run_times": {"this_property": ["Our DFT code, r²SCAN single point with density of states (12 atoms, 245 k-points, 1,521-point k-mesh for the density of states): 40 s on 16 vCPUs (AMD EPYC)."]}}